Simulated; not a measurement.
{"formula": "Ba2AuSb3", "space_group": "Fmmm", "property": "Bader charges", "method": {"name": "r²SCAN+rVV10, with Bader's analysis of the density", "program": "our DFT code", "known_error": "In our tests on over 100 crystals, our DFT code's and VASP's mean charges of an element differed by 0.01 e in the median, and by about 0.3 e at most, in perchlorates, where our DFT code's match a calculation with all the electrons."}, "notes": ["A Bader charge is not an oxidation state: in a salt it's usually smaller, and in an alloy it also counts how the atoms share the space.", "Our own script averages the atoms' charges, and gives any maximum of the density on a bond between two like atoms of a non-metal or metalloid to those atoms.", "Electrons between the atoms, as in an electride, count as an atom's unless the density has a maximum there.", "The values leave out spin–orbit coupling."], "structure": {"cell": {"a": 9.617, "b": 10.39, "c": 16.215}, "sites": [["Ba", "8f", 0.25, 0.25, 0.25], ["Ba", "8g", 0.2418, 0, 0], ["Au", "8i", 0, 0, 0.3253], ["Sb", "8i", 0, 0, 0.1614], ["Sb", "16m", 0, 0.2204, 0.4114]], "relaxed_in": "r²SCAN+rVV10", "starting_structure": "a calculated one from the Alexandria database"}, "values": {"mean_charges_e": {"Ba": 1.33, "Au": -0.87, "Sb": -0.6}, "mean_basin_volumes_Å3": {"Ba": 29.1, "Au": 31.7, "Sb": 37.6}}, "ground_state": {"method": "r²SCAN+rVV10", "program": "our DFT code", "energy_above_hull_meV_per_atom": 87, "magnetic_order": "none"}, "run_times": {"this_property": ["Our DFT code, r²SCAN+rVV10 single point with Bader charges (12 atoms, 200 k-points): 14 s on 16 vCPUs (AMD EPYC)."]}}